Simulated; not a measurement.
{"material": "amorphous SiO₂/largely crystalline HfO₂ with an oxide layer of Ta, at 10.9×10¹⁴ cations/cm²", "family": "thinner and thicker dipole layers between amorphous silica and largely crystalline hafnia", "design": {"dopant": "Ta", "codopant": null, "share": 50, "cations": 12}, "added_cations_1e14_per_cm2": {"Ta": 10.88}, "method": "Learned potentials made this structure. NEP89 quenched the two films, and PET-MAD relaxed them, and then, with every mass set to 25 u, melted the middle of the stack at 5000 K, held it at 3200 K for 4.5 ps, cooled it to 1400 K in 9 ps and then to 100 K, and relaxed it. r²SCAN at 500 eV (PAW, Γ point, dipole correction) then relaxed it for up to 12 steps, towards 0.12 eV/Å. Atoms tagged 0 stayed where the potentials put them, and those tagged 2 moved as one body. The undoped stacks' and crystalline oxides' values were calculated beforehand in the DFT code, with the same PAW files. A threshold shift is the vacuum step of a blank, which is the same stack with a layer of HfO₂, less this stack's. The blank's layer has as many cations as this one. What HSE06 adds to the blank is taken from a blank with eight. No cell was tested for whether bonds still join the silica to the hafnia.", "check_against_measurements": "At this dose the method failed its check. With La, Al and Y, mean shifts from the blank were 0.37 V off, where predicting no shift gives 0.29, though the three came out in the measured order. From the stack with no layer, which wasn't the check's zero, they were 0.20 V off. The measured values were interpolated or scaled from other doses, and the other elements and quantities are unchecked at this one. Measured with Ta alone, in other stacks: about +0.1 V from a cap of unknown dose (Sato et al., VLSI Symposium 2008).", "limits": "There is no silicon channel, gate metal or fixed charge, and the layer was put at the interface by hand. The potentials have no explicit long-range electrostatics. PET-MAD's energies favour large dipoles more than r²SCAN's do, so it probably exaggerates differences between layers. The slab's free faces can set its gap. The melt's height is fixed by an assumed volume for each oxide, which the added thickness mostly repeats.", "note": "This is one small glass. Its step scatters from glass to glass by 0.6 to 1.2 V, depending on the layer, so only the mean of many is a prediction. A state's shares are as the DFT code divides it among the atoms, and another division would give other shares.", "zero_of_the_shifts": "The blank only adds HfO₂ to HfO₂, which should shift nothing, yet its vacuum step lies 0.41 ± 0.05 V from that of the stack with no layer, for an unknown cause. So the zero of these shifts is unsure by about that much, and those from the blank were mostly more negative than the measured ones. This layer's mean shift is negative from the blank and positive from the stack with no layer, so the calculation doesn't show which way it moves a threshold.", "threshold_shift_of_all_cells_V": {"mean": -0.365, "standard_error": 0.061, "cells": 128, "mean_from_the_stack_with_no_layer": 0.045}, "r2SCAN": {"vacuum_step_hafnia_less_silica_eV": -0.928, "slab_gap_eV": 3.62, "highest_filled_state_shares": {"O": 0.95, "Si": 0.0, "Hf": 0.05, "Ta": 0.0}, "lowest_empty_state_shares": {"O": 0.32, "Si": 0.01, "Hf": 0.05, "Ta": 0.63}, "threshold_shift_V": -0.358, "largest_force_left_eV_per_angstrom": 0.08, "dopants": {"Ta": {"effective_coordination_number": 5.04, "oxygen_bond_angstrom": 1.938, "share_of_its_oxygens_on_Si": 0.17, "share_of_its_oxygens_on_Hf": 0.57}}, "Si_O_Si_bridges": 44, "oxygens_on_one_Si": 8, "O_O_bonds": 0}, "structure_from_the_learned_potentials": {"cell_angstrom": [10.5, 10.5, 32.0], "elements": "O O Si Si Si Si O Si O O O Si O O O O O O O O Si Si Si Si O O O O O O O Si O O O O O O Si O Si O O O Si Si Si Si O O Si Si Si O O O Si O O O O O O Si Si Si O O O O O O Hf O O O Hf O Hf O O Hf Hf O Hf O O O O Hf O Hf Hf O O O O O O O O O O O O O O O O Hf O O Hf Hf O Hf O O O O Hf Hf Hf O Hf Hf Hf Hf O O O O O O Hf O O O O Hf Hf O O Hf Ta Ta O O O O O O O Ta O O O O Ta O O O Ta O O O O Ta O Ta O O O Ta O O O Ta O Ta O Ta O Ta O O", "tags": "010000111110011101010010010000100010011011011011111011111011000100110000112111222221222122211122112221212111111212222112121212211211222112112121111111111111111111111111111111111111111111", "positions_angstrom": [[1.488, 1.186, 7.226], [3.532, 1.28, 10.369], [5.208, 3.607, 6.57], [2.001, 6.512, 8.791], [0.108, 1.765, 7.92], [2.524, 10.424, 7.0], [7.678, 9.999, 11.167], [8.318, 0.89, 11.585], [3.802, 2.388, 12.728], [4.613, 9.48, 10.454], [0.11, 6.527, 12.105], [10.142, 4.735, 8.22], [2.964, 9.984, 8.519], [9.932, 0.891, 11.653], [6.594, 7.854, 10.328], [6.419, 5.243, 18.242], [0.076, 7.246, 5.426], [7.175, 9.562, 14.68], [6.92, 10.474, 6.438], [6.209, 4.025, 15.164], [5.449, 0.636, 6.772], [6.545, 5.991, 6.711], [4.146, 5.42, 11.776], [3.738, 6.014, 6.435], [5.057, 3.62, 8.186], [6.764, 4.213, 10.391], [7.717, 6.801, 5.955], [5.443, 2.107, 6.093], [2.614, 6.814, 5.602], [1.752, 9.341, 6.068], [2.039, 7.143, 10.263], [5.653, 4.68, 9.249], [9.348, 0.839, 7.411], [1.266, 7.563, 7.794], [5.822, 8.781, 12.738], [9.539, 5.99, 7.399], [3.376, 6.123, 8.02], [4.508, 6.988, 11.636], [8.237, 3.545, 10.382], [9.103, 8.836, 6.541], [5.338, 8.294, 11.264], [0.262, 1.886, 9.501], [10.342, 3.314, 7.44], [7.681, 1.41, 15.687], [9.523, 7.729, 12.159], [9.23, 7.217, 6.355], [2.828, 1.519, 11.824], [6.894, 8.19, 13.79], [4.397, 4.901, 10.256], [8.917, 4.345, 9.178], [0.093, 2.25, 11.068], [4.172, 0.146, 9.397], [1.708, 6.757, 11.824], [8.158, 7.516, 13.009], [2.122, 8.003, 12.765], [1.684, 8.59, 15.379], [7.077, 0.674, 14.38], [7.96, 9.428, 8.635], [9.202, 8.021, 10.586], [7.869, 1.19, 13.092], [6.523, 4.466, 6.144], [3.907, 4.44, 6.007], [3.986, 0.092, 6.252], [7.872, 8.806, 10.096], [1.427, 7.761, 6.178], [8.323, 10.082, 7.209], [4.91, 4.661, 12.978], [2.549, 5.407, 12.129], [5.176, 6.732, 6.244], [1.083, 5.178, 8.831], [6.45, 5.825, 8.362], [5.37, 0.556, 8.392], [4.152, 1.58, 22.328], [6.871, 7.546, 17.32], [7.537, 4.274, 24.752], [0.974, 8.624, 21.476], [4.006, 5.296, 22.106], [9.323, 5.567, 22.82], [7.538, 8.055, 26.13], [0.542, 6.808, 24.549], [4.037, 4.279, 24.761], [5.788, 5.39, 25.035], [4.036, 8.057, 26.136], [7.711, 10.437, 21.019], [5.788, 0.146, 25.043], [0.538, 4.278, 24.761], [9.287, 1.509, 26.523], [3.5, 3.427, 22.274], [2.286, 1.513, 26.531], [4.037, 2.809, 26.154], [5.788, 1.511, 26.521], [0.496, 6.901, 22.417], [7.447, 6.694, 22.419], [2.196, 0.63, 22.8], [2.288, 9.206, 26.567], [2.287, 3.958, 26.574], [6.718, 7.464, 20.61], [0.203, 0.463, 20.753], [9.284, 3.954, 26.572], [0.54, 9.532, 24.751], [4.03, 1.56, 24.568], [3.892, 7.271, 21.26], [2.286, 6.763, 26.514], [3.645, 3.41, 18.406], [7.536, 1.556, 24.566], [7.87, 5.295, 20.572], [5.634, 1.366, 14.191], [4.981, 4.919, 20.317], [6.092, 8.238, 22.825], [7.811, 6.844, 19.031], [5.31, 0.442, 16.896], [4.026, 6.808, 24.55], [7.534, 1.544, 22.279], [0.539, 8.056, 26.135], [5.79, 9.202, 26.562], [2.288, 0.152, 25.048], [7.538, 9.528, 24.744], [5.869, 5.44, 22.894], [2.786, 1.63, 20.372], [4.036, 9.533, 24.751], [2.135, 10.13, 20.723], [0.537, 2.809, 26.155], [3.744, 1.706, 17.244], [9.289, 6.759, 26.503], [0.37, 1.635, 22.529], [9.288, 5.389, 25.035], [2.287, 5.396, 25.039], [6.564, 3.637, 19.826], [5.845, 2.474, 21.368], [5.791, 3.955, 26.573], [9.024, 8.397, 19.644], [9.079, 8.068, 22.36], [5.786, 6.762, 26.501], [0.539, 1.561, 24.568], [7.537, 2.807, 26.151], [2.139, 5.787, 22.859], [9.239, 2.866, 22.716], [9.286, 9.199, 26.561], [9.337, 0.288, 22.905], [9.552, 4.16, 21.13], [9.289, 0.146, 25.044], [0.033, 3.773, 19.162], [7.536, 6.802, 24.547], [4.15, 5.364, 18.49], [4.832, 3.081, 14.151], [1.329, 9.482, 13.727], [10.451, 2.995, 15.998], [6.056, 2.254, 18.417], [8.371, 3.113, 17.921], [2.375, 5.036, 19.726], [3.68, 2.787, 15.606], [2.847, 6.953, 18.262], [0.424, 0.395, 14.791], [2.36, 8.712, 17.206], [2.372, 0.194, 12.667], [1.669, 2.09, 17.939], [1.542, 2.491, 11.66], [8.384, 5.204, 16.157], [0.962, 6.254, 18.745], [4.194, 8.521, 16.686], [9.46, 5.965, 18.364], [4.597, 5.619, 16.551], [1.874, 3.144, 19.573], [8.202, 2.702, 20.544], [6.372, 7.001, 14.758], [0.993, 5.149, 17.226], [5.841, 0.617, 23.008], [6.414, 5.656, 16.111], [5.206, 8.939, 19.241], [9.329, 9.502, 21.101], [9.55, 3.48, 11.405], [2.491, 9.684, 18.864], [4.078, 10.115, 21.378], [7.545, 1.376, 17.538], [7.409, 10.12, 18.124], [0.203, 6.037, 20.619], [2.38, 0.257, 16.581], [5.18, 8.548, 21.256], [10.2, 8.993, 12.942], [5.78, 9.158, 17.551], [7.834, 1.951, 10.439], [9.664, 4.31, 17.188], [9.603, 0.781, 17.469], [0.534, 1.264, 16.466], [0.696, 7.95, 17.927], [0.925, 3.197, 21.349]]}, "structure_after_r2SCAN": {"cell_angstrom": [10.5, 10.5, 32.0], "elements": "O O Si Si Si Si O Si O O O Si O O O O O O O O Si Si Si Si O O O O O O O Si O O O O O O Si O Si O O O Si Si Si Si O O Si Si Si O O O Si O O O O O O Si Si Si O O O O O O Hf O O O Hf O Hf O O Hf Hf O Hf O O O O Hf O Hf Hf O O O O O O O O O O O O O O O O Hf O O Hf Hf O Hf O O O O Hf Hf Hf O Hf Hf Hf Hf O O O O O O Hf O O O O Hf Hf O O Hf Ta Ta O O O O O O O Ta O O O O Ta O O O Ta O O O O Ta O Ta O O O Ta O O O Ta O Ta O Ta O Ta O O", "tags": "010000111110011101010010010000100010011011011011111011111011000100110000112111222221222122211122112221212111111212222112121212211211222112112121111111111111111111111111111111111111111111", "positions_angstrom": [[1.488, 1.186, 7.226], [3.623, 1.354, 10.338], [5.208, 3.607, 6.57], [2.001, 6.512, 8.791], [0.108, 1.765, 7.92], [2.524, 10.424, 7.0], [7.745, 10.056, 11.17], [8.407, 0.955, 11.507], [3.927, 2.633, 12.671], [4.672, 9.511, 10.435], [0.207, 6.667, 12.166], [10.142, 4.735, 8.22], [2.964, 9.984, 8.519], [10.02, 0.927, 11.624], [6.711, 7.883, 10.38], [6.77, 5.564, 18.118], [0.076, 7.246, 5.426], [7.283, 9.808, 14.623], [6.92, 10.474, 6.438], [6.418, 4.215, 15.129], [5.449, 0.636, 6.772], [6.545, 5.991, 6.711], [4.215, 5.529, 11.772], [3.738, 6.014, 6.435], [5.057, 3.62, 8.186], [6.771, 4.176, 10.378], [7.717, 6.801, 5.955], [5.443, 2.107, 6.093], [2.614, 6.814, 5.602], [1.752, 9.341, 6.068], [2.066, 7.159, 10.249], [5.653, 4.68, 9.249], [9.348, 0.839, 7.411], [1.266, 7.563, 7.794], [5.878, 8.889, 12.729], [9.539, 5.99, 7.399], [3.376, 6.123, 8.02], [4.554, 7.084, 11.567], [8.264, 3.553, 10.351], [9.103, 8.836, 6.541], [5.428, 8.366, 11.26], [0.32, 1.919, 9.49], [10.342, 3.314, 7.44], [7.954, 1.686, 15.54], [9.671, 7.913, 12.192], [9.23, 7.217, 6.355], [2.976, 1.696, 11.796], [7.016, 8.412, 13.762], [4.421, 4.935, 10.274], [8.916, 4.404, 9.18], [0.167, 2.3, 11.052], [4.172, 0.146, 9.397], [1.8, 6.865, 11.837], [8.277, 7.743, 12.988], [2.254, 8.152, 12.696], [2.033, 8.875, 15.315], [7.222, 0.924, 14.317], [7.96, 9.428, 8.635], [9.354, 8.172, 10.604], [7.918, 1.394, 12.961], [6.523, 4.466, 6.144], [3.907, 4.44, 6.007], [3.986, 0.092, 6.252], [7.966, 8.854, 10.116], [1.427, 7.761, 6.178], [8.323, 10.082, 7.209], [5.068, 4.89, 12.978], [2.634, 5.52, 12.181], [5.176, 6.732, 6.244], [1.083, 5.178, 8.831], [6.45, 5.825, 8.362], [5.37, 0.556, 8.392], [4.547, 2.003, 22.229], [7.213, 7.873, 17.235], [7.934, 4.723, 24.643], [1.367, 9.024, 21.378], [4.402, 5.719, 22.016], [9.711, 5.988, 22.71], [7.934, 8.504, 26.022], [0.939, 7.257, 24.44], [4.434, 4.729, 24.652], [6.185, 5.84, 24.926], [4.432, 8.507, 26.028], [8.108, 10.838, 20.903], [6.184, 0.595, 24.934], [0.934, 4.728, 24.652], [9.684, 1.958, 26.414], [3.898, 3.849, 22.147], [2.683, 1.963, 26.422], [4.434, 3.259, 26.046], [6.184, 1.96, 26.412], [0.882, 7.31, 22.307], [7.835, 7.123, 22.313], [2.589, 1.052, 22.689], [2.684, 9.655, 26.459], [2.684, 4.407, 26.465], [7.096, 7.847, 20.494], [0.602, 0.857, 20.641], [9.68, 4.403, 26.464], [0.937, 9.982, 24.642], [4.426, 2.01, 24.459], [4.296, 7.696, 21.149], [2.683, 7.213, 26.405], [3.997, 3.756, 18.33], [7.933, 2.005, 24.457], [8.26, 5.693, 20.432], [5.762, 1.586, 14.179], [5.359, 5.322, 20.226], [6.506, 8.676, 22.703], [8.203, 7.249, 18.915], [5.668, 0.822, 16.833], [4.422, 7.258, 24.442], [7.932, 1.953, 22.17], [0.936, 8.505, 26.027], [6.186, 9.651, 26.454], [2.684, 0.601, 24.94], [7.934, 9.978, 24.636], [6.273, 5.868, 22.788], [3.172, 2.018, 20.256], [4.432, 9.982, 24.642], [2.536, 10.52, 20.638], [0.934, 3.258, 26.046], [4.044, 2.001, 17.254], [9.685, 7.208, 26.394], [0.757, 2.044, 22.424], [9.684, 5.839, 24.926], [2.684, 5.845, 24.931], [6.948, 4.03, 19.737], [6.239, 2.883, 21.27], [6.187, 4.405, 26.465], [9.415, 8.79, 19.536], [9.474, 8.487, 22.252], [6.182, 7.211, 26.392], [0.936, 2.01, 24.459], [7.934, 3.256, 26.042], [2.531, 6.215, 22.746], [9.634, 3.279, 22.619], [9.683, 9.648, 26.452], [9.733, 0.703, 22.792], [9.931, 4.572, 21.033], [9.686, 0.595, 24.935], [0.4, 4.216, 19.043], [7.932, 7.252, 24.438], [4.489, 5.726, 18.415], [4.991, 3.31, 14.123], [1.548, 9.666, 13.676], [10.826, 3.357, 15.854], [6.454, 2.615, 18.357], [8.773, 3.436, 17.777], [2.728, 5.407, 19.618], [3.867, 3.041, 15.592], [3.199, 7.325, 18.193], [0.724, 0.673, 14.69], [2.717, 9.078, 17.144], [2.618, 0.346, 12.631], [1.978, 2.432, 17.862], [1.619, 2.576, 11.629], [8.69, 5.497, 16.005], [1.31, 6.6, 18.625], [4.547, 8.865, 16.595], [9.805, 6.344, 18.186], [4.872, 5.888, 16.476], [2.228, 3.52, 19.463], [8.597, 3.108, 20.442], [6.558, 7.227, 14.745], [1.355, 5.518, 17.088], [6.242, 1.037, 22.894], [6.7, 5.859, 16.051], [5.602, 9.358, 19.12], [9.729, 9.907, 20.986], [9.574, 3.494, 11.383], [2.924, 10.08, 18.782], [4.482, 10.541, 21.264], [7.877, 1.714, 17.405], [7.799, 10.456, 17.975], [0.56, 6.446, 20.504], [2.693, 0.577, 16.502], [5.587, 8.971, 21.135], [10.36, 9.149, 12.997], [6.147, 9.501, 17.414], [7.947, 1.948, 10.295], [10.016, 4.668, 17.04], [9.947, 1.144, 17.311], [0.874, 1.617, 16.318], [1.06, 8.328, 17.844], [1.293, 3.594, 21.23]]}, "run_times": ["melt and quench of 2 cells with the learned potential PET-MAD, 64 runs (186 atoms): 2,757 to 5,511 s each on 4 vCPUs (AMD EPYC, Intel Xeon).", "r²SCAN relaxation, 128 runs (186 atoms): 140 to 1,916 s each on 16 vCPUs (AMD EPYC, Intel Xeon).", "HSE06 single point, 4 runs (186 atoms): 699 to 1,373 s each on 16 vCPUs (AMD EPYC, Intel Xeon)."]}